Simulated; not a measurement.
{"step": "CHCHCHC* → CCHCHC* + H*", "face": "RuAl(110)", "about": "Part of a network of reactions for the thermal atomic layer deposition of RuAl on itself. The slab was cut from the crystal at rev-vdW-DF2's lattice (a = 2.993 Å), and is 6.3 Å thick, with its lowest 50% of atoms held and Al and Ru outermost. In rev-vdW-DF2 its surface energy is 42% above that of the lowest face that was tried, (100), at chemical potentials midway between those of the film's equilibria with its two neighbouring solids. In rev-vdW-DF2's tests of this slab with Cl, CO and an adatom, a finer k-mesh than the energies' moved an energy of adsorption by up to 0.007 eV (0.4%), a wider cell (where the site was the same) by 0.01 eV (0.6%), and more held layers by 0.05 eV (2.7%), where the percentages are of those energies' mean size. The clean slab has no moment in rev-vdW-DF2, but r²SCAN+rVV10 has a magnetic state that is 1 meV an atom lower, which isn't used.", "method": "Plane-wave PAW DFT in our DFT code. rev-vdW-DF2 made the structures and vibrations, from starts that learned potentials proposed, and r²SCAN+rVV10, optB88-vdW and RPBE are single points on those structures. optB88-vdW is close kin to rev-vdW-DF2, so their agreement shows little, and RPBE has no dispersion, so it binds large fragments too weakly. A star marks what is adsorbed. Each fragment is alone in its cell on a clean face, where a film that grows is crowded and rough. Energies are electronic, with no zero-point energy unless they say so. The slab is Al32Ru32, with its lowest 32 atoms held, in a cell of 1.01 nm² by 22.5 Å, with a dipole correction. Its k-mesh is 2×2 shifted for structures and 3×3 for energies, which are extrapolated from a Gaussian smearing of 0.2 eV. Each energy had a search for lower electronic states. rev-vdW-DF2's also tested for a magnet, and the other methods have spin only where it found one. Wavenumbers are with the slab held still, so by the reduced mass the stretch of a bond to one of its atoms is too low, by up to about half where that atom is much the lighter. Reactants and products are each at their lowest found, and apart, from runs that aren't among those timed here. Atoms count as bonded within 1.22 times the sum of their covalent radii plus 0.1 Å, and hollows of different stacking aren't told apart.", "search": "The learned potential PET-MAD began 18 scans and 40 guesses with the bonds half made, and refined the lowest, which it also tried at 24 other places. Another learned potential climbed from 32 copies of the lowest tops. DFT tried 2 of the lowest paths, and a lower one may exist. Moves between sites and conformers are taken to be faster than the step. One calculator jumped between all these structures, which is the likely cause of any warning on its trajectory's energy.", "known_errors": ["Against 15 barriers of small molecules on Ru, Rh, Ir and NiAl, derived from measurements (three are those of functionals that match molecular beams, one of them RPBE), the mean absolute error was 0.41 eV (46% of the mean size) in rev-vdW-DF2, 0.50 (55%) in r²SCAN+rVV10, 0.35 (39%) in optB88-vdW and 0.16 (18%) in RPBE. On average rev-vdW-DF2 put the 7 from the gas 0.56 eV (77%) too low, the 5 splittings on the surface 0.29 eV (31%) too low and the 3 recombinations 0.28 eV (22%) too high. In rev-vdW-DF2, 29 differences between them of over 0.2 eV (0.87 on average) were 58% off, and 86% had the right sign. So rev-vdW-DF2 missed our pass mark (0.2 eV and 25%, with differences under 50% off and 85% right in sign). RPBE met it. Trends between faces are barely tested. No measured case had a halogen, a precursor or a large ligand, or was on Mo or a silicide.", "A random 162 steps were searched again on PET-MAD alone, about three times as hard and from another seed. In rev-vdW-DF2 its top was over 0.1 eV lower (about 14% of a typical barrier) in 24, and that much higher in 11. Only 10 of the lower ones were converged saddles that lead to the products, and those were at most 0.5 eV lower.", "As a test of the program alone, VASP made r²SCAN+rVV10 single points on the same structures for 1099 steps of smaller fragments without spin. Its barriers differed from our DFT code's by a mean 0.004 eV (0.6% of their mean size), and by at most 0.03."], "outcome": "The top is a saddle that was converged on DFT's forces, with a negative curvature along its mode. DFT relaxations from its two sides gave the structures before and after it. Those could stop at 0.05 eV/Å, so either may be a shelf and no true minimum.", "top_above_the_reactants_eV": {"rev-vdW-DF2": 0.19, "r²SCAN+rVV10": 0.25, "optB88-vdW": 0.25, "RPBE": 0.28, "range": "0.09 eV, 37% of their mean size (0.06 eV without RPBE)"}, "reaction_energy_eV": {"rev-vdW-DF2": -0.41, "r²SCAN+rVV10": -0.5, "optB88-vdW": -0.35, "RPBE": -0.35, "range": "0.15 eV, 37% of their mean size (0.15 eV without RPBE)", "signs": "agree"}, "rates": {"about": "By transition-state theory, at kT/h over the highest in free energy of the top and the two sides, with no tunnelling, diffusion or count of equivalent paths. Where two fragments meet, a constant is per site, and is to be multiplied by both coverages. The adsorbate's atoms vibrate harmonically on a rigid slab, with imaginary modes and those under 50 cm⁻¹ raised to that, which understates the entropy of what is loosely bound.", "°C": [200, 300, 400], "forward": {"rev-vdW-DF2_zero_point_change_to_the_top_eV": -0.12, "rev-vdW-DF2_prefactor_over_the_top_at_300_°C_per_s": "7.6e+12", "log10_rate_constant_per_s": {"rev-vdW-DF2": [12.0, 12.2, 12.4], "r²SCAN+rVV10": [11.4, 11.7, 11.9], "optB88-vdW": [11.4, 11.7, 11.9], "RPBE": [11.1, 11.4, 11.7], "range": [0.9, 0.8, 0.7], "range_without_RPBE": [0.6, 0.5, 0.5]}}, "backward": {"rev-vdW-DF2_zero_point_change_to_the_top_eV": -0.01, "rev-vdW-DF2_prefactor_over_the_top_at_300_°C_per_s": "1.5e+13", "log10_rate_constant_per_s": {"rev-vdW-DF2": [6.9, 8.0, 8.8], "r²SCAN+rVV10": [5.3, 6.7, 7.7], "optB88-vdW": [6.9, 8.0, 8.8], "RPBE": [6.5, 7.7, 8.6], "range": [1.6, 1.3, 1.1], "range_without_RPBE": [1.6, 1.3, 1.1]}}}, "in_rev-vdW-DF2": {"apart": {"CHCHCHC*": "C to 1 Al and 2 Ru (×2)", "CCHCHC*": "C to 1 Al and 2 Ru (×2)", "H*": "H to 2 Ru"}, "along_the_path": {"before": {"eV_against_the_top_on_the_structures_mesh": -0.18, "parting_C6–H7_Å": 1.18, "bonded": "C to 1 Al and 2 Ru (×2); H to 1 Ru"}, "top": {"eV_against_the_top_on_the_structures_mesh": 0.0, "parting_C6–H7_Å": 1.54, "bonded": "C to 1 Al and 2 Ru (×2); H to 1 Ru"}, "after": {"eV_against_the_top_on_the_structures_mesh": -0.52, "parting_C6–H7_Å": 3.12, "bonded": "C to 1 Al and 2 Ru (×2); H to 1 Al and 2 Ru"}}, "at_the_top": {"bonds_to_the_slab_Å": {"C1–Ru(s)": [2.02, 2.03], "C1–Al(s)": [2.11], "C6–Ru(s)": [2.05, 2.07], "C6–Al(s)": [2.16], "H7–Ru(s)": [1.67]}, "own_bonds_Å": {"C1–C2": 1.4, "C2–H3": 1.09, "C2–C4": 1.42, "C4–H5": 1.1, "C4–C6": 1.41}, "bader_charge_e": -1.51, "bader_charges_e": {"C1": -0.79, "C2": -0.03, "H3": 0.05, "C4": -0.02, "H5": 0.04, "C6": -0.71, "H7": -0.05}, "work_function_eV": {"clean": 4.91, "with_it": 4.66}, "d_band_centre_of_the_bonded_atoms_when_clean_eV": -0.83, "largest_move_of_a_slab_atom_Å": 0.2, "wavenumbers_cm-1": "765i 103 255 273 356 389 410 446 479 543 720 764 835 1040 1154 1175 1284 1387 1840 3035 3050", "structure_Å": "C1 0.00 0.00 1.29; C2 -0.66 -0.23 2.51; H3 -0.56 0.44 3.37; C4 -1.46 -1.40 2.56; H5 -1.99 -1.69 3.47; C6 -1.50 -2.15 1.37; H7 -2.05 -3.53 1.78; Al(s) -1.28 1.09 0.01; Ru(s) 1.33 0.97 0.12; Ru(s) -0.23 -1.47 -0.09; Al(s) -2.96 -1.30 0.02; Ru(s) -1.94 -3.74 0.12"}}, "run_times": ["a search for a fragment's poses with the learned potential PET-MAD (71 atoms): 437 s on 16 vCPUs (AMD EPYC).", "a search for a step's saddles with the learned potential PET-MAD (71 atoms): 570 s on 16 vCPUs (Intel Xeon).", "rev-vdW-DF2 search for a saddle and its ends in our DFT code, with the learned potential PET-MAD choosing the steps (71 atoms): 386 s on 16 vCPUs (Intel Xeon).", "rev-vdW-DF2 relaxation of a slab in our DFT code (64 atoms): 22 s on 16 vCPUs (AMD EPYC).", "rev-vdW-DF2 single point on a slab in our DFT code, with a search for lower electronic states, 3 runs (64 to 71 atoms): 40 to 566 s each on 16 vCPUs (Intel Xeon).", "r²SCAN+rVV10 single point on a slab in our DFT code, with a search for lower electronic states, 2 runs (64 to 71 atoms): 60 to 133 s each on 16 vCPUs (AMD EPYC, Intel Xeon).", "optB88-vdW single point on a slab in our DFT code, with a search for lower electronic states, 2 runs (64 to 71 atoms): 38 to 61 s each on 16 vCPUs (AMD EPYC, Intel Xeon).", "RPBE single point on a slab in our DFT code, with a search for lower electronic states, 2 runs (64 to 71 atoms): 19 to 22 s each on 16 vCPUs (AMD EPYC, Intel Xeon).", "searches for saddles and their ends with a learned potential, and not DFT (71 atoms): 17 s on one shared H100.", "rev-vdW-DF2 force constants of an adsorbate by finite differences in our DFT code, 2 runs (71 atoms): 263 to 281 s each on 16 vCPUs (Intel Xeon)."]}